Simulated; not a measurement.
{"formula": "MgSnAsP", "space_group": "I2_12_12_1", "property": "quasiparticle band gap", "method": {"name": "G₀W₀ from r²SCAN, without phonons or spin–orbit coupling, but for the values that name the coupling", "program": "dft", "known_error": "In our tests on 16 semiconductors with heavy atoms, none an oxide, G₀W₀ from r²SCAN missed the measured band gap by 0.2 eV on average without spin–orbit coupling, and by 0.13 with it."}, "notes": ["For the gap with spin–orbit coupling, each band edge is moved as the coupling moves it in r²SCAN.", "The DFT code gives the quasiparticle levels, and our own scripts extrapolate them in plane waves and k-points and interpolate them onto a denser mesh of k-points."], "values": {"band_gap_eV": 1.89, "gap_type": "direct", "valence_top_at": "Γ", "conduction_bottom_at": "Γ", "least_direct_gap_eV": 1.89, "numerical_error_eV": 0.06, "quasiparticle_weight_at_valence_top": 0.76, "quasiparticle_weight_at_conduction_bottom": 0.78, "gap_between_the_same_states_in_r²SCAN_eV": 1.42, "gap_between_the_same_states_with_bare_exchange_eV": 6.5, "band_gap_with_spin_orbit_eV": 1.85, "least_direct_gap_with_spin_orbit_eV": 1.85}, "structure": {"cell": {"a": 5.934, "b": 6.011, "c": 11.674}, "sites": [["Mg", "4c", 0, 0.25, 0.1169], ["Sn", "4c", 0, 0.25, 0.6235], ["As", "4a", 0.7562, 0, 0.25], ["P", "4b", 0.25, 0.9916, 0]], "relaxed_in": "r²SCAN+rVV10", "starting_structure": "a calculated one from the Open Quantum Materials Database"}, "ground_state": {"method": "r²SCAN+rVV10", "program": "dft", "energy_above_hull_meV_per_atom": 3, "band_gap_eV": 1.39, "band_gap_with_spin_orbit_eV": 1.35, "magnetic_order": "none"}, "notes_on_the_results": {"notes": ["G₀W₀ starts from r²SCAN without rVV10, whose gap on this structure is 1.42 eV.", "On 64 k-points, with the screening and the empty bands cut off at 100 eV, G₀W₀'s gap is an unconverged 1.89 eV. Extrapolating the mesh, from 32 and 64 points, changes that by +0.01 eV. Extrapolating the basis, by runs with harder PAW files and cutoffs of up to 260 eV on a coarser mesh, and by a remainder that is fitted to higher cutoffs in small cells, changes it by −0.01 eV. The numerical error is about ±0.06 eV, mostly from the basis."]}, "run_times": {"this_property": ["G₀W₀@r²SCAN quasiparticle energies with their ground state, 4 runs (8 atoms): from 11 s (4 k-points, 517 bands, 100 eV screening cutoff) to 50 s (32 k-points, 517 bands, 100 eV screening cutoff) on 4 vCPUs (AMD EPYC), summing to 1.8 min.", "G₀W₀@r²SCAN quasiparticle energies with their ground state, 2 runs (8 atoms): 40 s (4×4×4 k-mesh, 517 bands, 100 eV screening cutoff) and 57 s (4 k-points, 2,034 bands, 260 eV screening cutoff) on 16 vCPUs.", "r²SCAN+rVV10 single point with band energies (8 atoms, 48 k-points, bands at 16 k-points): 11 s on 4 vCPUs (AMD EPYC).", "r²SCAN single point, 2 runs (8 atoms): 4 s (48 k-points) and 14 s (200 k-points) on 4 vCPUs.", "r²SCAN single point with band energies, 2 runs (8 atoms, 48 k-points): 14 s (bands at 19 k-points) and 22 s (bands at 76 k-points) on 4 vCPUs.", "r²SCAN+SOC single point with band energies (8 atoms, 48 k-points, with a search for the band edges over many further k-points): 17 s on 16 vCPUs (AMD EPYC).", "Together these used 42 vCPU-minutes."]}}